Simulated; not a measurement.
{"series": "A metal's adatom takes a ligand from the terrace and desorbs (the metal and its face: W on W(110); the atoms of that element that it already has: 1; its other ligands, which are O atoms: 1; the atoms of that element on the cell's terrace: 4)", "what_changes": "the element that it takes", "about": "These values are gathered from the members' own records, and the series may have further members that aren't given here. A pair of members is compared in the methods that have both. The methods disagree on it if two put it in opposite orders, each by more than any stated margin, and it's otherwise too close to tell if one is within that margin. Signs are counted likewise. A percentage is null where the mean size is within the margin. Agreement between methods doesn't show that they're right.", "quantities": [{"quantity": "the barrier to the ligand's uptake, from the lowest earlier minimum, in eV", "methods_and_checks": ["Plane-wave PAW DFT on slabs in the DFT code, with no zero-point terms. A learned potential proposed the structures, r²SCAN+rVV10 converged them, and any other method is a single point on those. This sort of step hasn't been checked against measurements. In a related check of 14 measured bonds of H, O, Cl and I atoms to metals, r²SCAN+rVV10 overbound by a mean 12% (28% in the four with a halogen), where RPBE erred by 5%. RPBE has no dispersion term, so can put a state that dispersion binds, as it does a large adsorbed molecule, far too high. The methods' agreement is therefore also counted without it. Each member's path starts from just one arrangement. So a difference of several tenths of an eV, or as much as a barrier itself, may only reflect the side from which the ligand comes, or a missed path."], "members": [{"member": "F", "note": "Its own record lists a doubt. Its path ends 0.16 eV above the lowest adsorbed product found.", "r²SCAN+rVV10": 0.73, "rev-vdW-DF2": 0.65, "RPBE": 0.5}, {"member": "Cl", "note": "Its own record lists a doubt. Its path ends 0.28 eV above the lowest adsorbed product found.", "r²SCAN+rVV10": 1.13, "rev-vdW-DF2": 1.08, "RPBE": 0.86}], "agreement": {"margin": 0.03, "all methods but RPBE": {"on_each_member's_sign": {"agree": 2, "disagree": 0}, "on_each_pair's_order": {"agree": 1, "disagree": 0}}, "all methods": {"on_each_member's_sign": {"agree": 2, "disagree": 0}, "on_each_pair's_order": {"agree": 1, "disagree": 0}}, "rev-vdW-DF2 against r²SCAN+rVV10": {"on_each_member's_sign": {"agree": 2, "disagree": 0}, "on_each_pair's_order": {"agree": 1, "disagree": 0}, "mean_difference": -0.065, "mean_absolute_difference_as_percent_of_the_mean_size": 7.0, "mean_absolute_difference_in_changes_between_members_as_percent_of_their_mean_size": 7.5}, "RPBE against r²SCAN+rVV10": {"on_each_member's_sign": {"agree": 2, "disagree": 0}, "on_each_pair's_order": {"agree": 1, "disagree": 0}, "mean_difference": -0.25, "mean_absolute_difference_as_percent_of_the_mean_size": 26.9, "mean_absolute_difference_in_changes_between_members_as_percent_of_their_mean_size": 10.0}}}, {"quantity": "the reaction energy of the ligand's uptake, to the lowest adsorbed product found, in eV", "methods_and_checks": ["Plane-wave PAW DFT on slabs in the DFT code, with no zero-point terms. A learned potential proposed the structures, r²SCAN+rVV10 converged them, and any other method is a single point on those. This sort of step hasn't been checked against measurements. In a related check of 14 measured bonds of H, O, Cl and I atoms to metals, r²SCAN+rVV10 overbound by a mean 12% (28% in the four with a halogen), where RPBE erred by 5%. RPBE has no dispersion term, so can put a state that dispersion binds, as it does a large adsorbed molecule, far too high. The methods' agreement is therefore also counted without it."], "members": [{"member": "F", "note": "Its own record lists a doubt. r²SCAN+rVV10 chose that product, and in RPBE the path's end is lower.", "r²SCAN+rVV10": 0.38, "rev-vdW-DF2": 0.48}, {"member": "Cl", "note": "Its own record lists a doubt.", "r²SCAN+rVV10": 0.82, "rev-vdW-DF2": 0.76, "RPBE": 0.52}]}, {"quantity": "the desorption energy of the lowest adsorbed product found, in eV", "methods_and_checks": ["Plane-wave PAW DFT on slabs in the DFT code, with no zero-point terms. A learned potential proposed the structures, r²SCAN+rVV10 converged them, and any other method is a single point on those. This sort of step hasn't been checked against measurements. In a related check of 14 measured bonds of H, O, Cl and I atoms to metals, r²SCAN+rVV10 overbound by a mean 12% (28% in the four with a halogen), where RPBE erred by 5%. RPBE has no dispersion term, so can put a state that dispersion binds, as it does a large adsorbed molecule, far too high. The methods' agreement is therefore also counted without it."], "members": [{"member": "F", "note": "Its own record lists a doubt. r²SCAN+rVV10 chose that product, and in RPBE the path's end is lower.", "r²SCAN+rVV10": 5.28, "rev-vdW-DF2": 4.66, "RPBE": 3.46}, {"member": "Cl", "note": "Its own record lists a doubt.", "r²SCAN+rVV10": 5.52, "rev-vdW-DF2": 5.29, "RPBE": 3.7}], "agreement": {"margin": 0.03, "all methods but RPBE": {"on_each_member's_sign": {"agree": 2, "disagree": 0}, "on_each_pair's_order": {"agree": 1, "disagree": 0}}, "all methods": {"on_each_member's_sign": {"agree": 2, "disagree": 0}, "on_each_pair's_order": {"agree": 1, "disagree": 0}}, "rev-vdW-DF2 against r²SCAN+rVV10": {"on_each_member's_sign": {"agree": 2, "disagree": 0}, "on_each_pair's_order": {"agree": 1, "disagree": 0}, "mean_difference": -0.425, "mean_absolute_difference_as_percent_of_the_mean_size": 7.9, "mean_absolute_difference_in_changes_between_members_as_percent_of_their_mean_size": 162.5}, "RPBE against r²SCAN+rVV10": {"on_each_member's_sign": {"agree": 2, "disagree": 0}, "on_each_pair's_order": {"agree": 1, "disagree": 0}, "mean_difference": -1.82, "mean_absolute_difference_as_percent_of_the_mean_size": 33.7, "mean_absolute_difference_in_changes_between_members_as_percent_of_their_mean_size": 0.0}}}, {"quantity": "the reaction energy, to the product in the gas, in eV", "methods_and_checks": ["Plane-wave PAW DFT on slabs in the DFT code, with no zero-point terms. A learned potential proposed the structures, r²SCAN+rVV10 converged them, and any other method is a single point on those. This sort of step hasn't been checked against measurements. In a related check of 14 measured bonds of H, O, Cl and I atoms to metals, r²SCAN+rVV10 overbound by a mean 12% (28% in the four with a halogen), where RPBE erred by 5%. RPBE has no dispersion term, so can put a state that dispersion binds, as it does a large adsorbed molecule, far too high. The methods' agreement is therefore also counted without it."], "members": [{"member": "F", "note": "Its own record lists a doubt.", "r²SCAN+rVV10": 5.66, "rev-vdW-DF2": 5.14, "RPBE": 3.97}, {"member": "Cl", "note": "Its own record lists a doubt.", "r²SCAN+rVV10": 6.34, "rev-vdW-DF2": 6.05, "RPBE": 4.22}], "agreement": {"margin": 0.03, "all methods but RPBE": {"on_each_member's_sign": {"agree": 2, "disagree": 0}, "on_each_pair's_order": {"agree": 1, "disagree": 0}}, "all methods": {"on_each_member's_sign": {"agree": 2, "disagree": 0}, "on_each_pair's_order": {"agree": 1, "disagree": 0}}, "rev-vdW-DF2 against r²SCAN+rVV10": {"on_each_member's_sign": {"agree": 2, "disagree": 0}, "on_each_pair's_order": {"agree": 1, "disagree": 0}, "mean_difference": -0.405, "mean_absolute_difference_as_percent_of_the_mean_size": 6.8, "mean_absolute_difference_in_changes_between_members_as_percent_of_their_mean_size": 33.8}, "RPBE against r²SCAN+rVV10": {"on_each_member's_sign": {"agree": 2, "disagree": 0}, "on_each_pair's_order": {"agree": 1, "disagree": 0}, "mean_difference": -1.91, "mean_absolute_difference_as_percent_of_the_mean_size": 31.8, "mean_absolute_difference_in_changes_between_members_as_percent_of_their_mean_size": 63.2}}}]}